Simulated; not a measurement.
{"formula": "PbI2", "space_group": "P-3m1", "property": "lattice thermal conductivity", "of": {"temperature_K": 600}, "method": {"name": "the phonons' Boltzmann equation with three-phonon, four-phonon and isotope scattering, and wave-like tunnelling between branches, on forces from r²SCAN+rVV10", "program": "The DFT code, phono3py 4.13 and FourPhonon 1.3, with our own scripts for the force constants", "known_error": "In our tests near 300 K, some in PBEsol, crystals that were too anharmonic for this method or had imaginary modes came out at 0.3 to 4 times the measured value."}, "notes": ["Wavevectors q are in the reciprocal axes of the conventional cell.", "The vibrations are calculated without spin–orbit coupling, which can shift them with such heavy atoms.", "The remaining notes are on the crystal's structure and ground state.", "Without spin–orbit coupling, the gap in r²SCAN+rVV10 of a halide of Tl or Pb is typically about 10% too narrow.", "With spin–orbit coupling a gap in r²SCAN+rVV10 is usually too narrow, so it needn't be nearer the real one than the gap without."], "caution": "Some of these results are doubtful; see the notes after them.", "values": {"conductivity_W_per_m_K": null}, "structure": {"cell": {"a": 4.56, "c": 7.053}, "sites": [["Pb", "1a", 0, 0, 0], ["I", "2d", "1/3", "2/3", 0.2667]], "relaxed_in": "r²SCAN+rVV10", "starting_structure": "a measured one from the Crystallography Open Database"}, "ground_state": {"method": "r²SCAN+rVV10", "program": "dft", "energy_above_hull_meV_per_atom": 0, "magnetic_order": "none"}, "notes_on_the_results": {"notes": ["The conductivity isn't settled, since in displacements as large as thermal motion's at 600 K the cubic forces are 40.2% of the harmonic ones, and we trust force constants of the lattice at rest only up to 30%. The fitted force constants give no imaginary phonon.", "Its phonons' widths are on average 12.1% of their frequencies, where we trust this perturbation theory only up to 8%. Without four-phonon scattering, whose calculated rates are unsure once they are so high, the mean width would be 6.8%. The solution itself came to 0.40 W/(m K), as a mean over directions. That and the figures below may be far off, and count as no values. In our tests, crystals that were too anharmonic mostly came out at 0.4 to 0.9 times their measured conductivities, but CuI at 4 times. The force constants were fitted to the forces in 96 randomly displaced supercells, with Born charges found by perturbation theory with r²SCAN.", "By direction, the solution came to 0.47 W/(m K) in the plane of a and b, and 0.25 along c. The lowest isn't settled, since much of it is tunnelling between modes, which this method overestimates across weakly bound layers or chains.", "The heat capacity is 0.98 MJ/(m³ K). In displacements as large as classical thermal motion's, the cubic forces are 40% of the harmonic ones. The strongest bonds set that figure, which says little of a loosely held atom. Over all the modes, most of which carry little heat, the phonons' widths are on average 12.1% of their frequencies, and would be 6.8% without four-phonon scattering. Four-phonon collisions make 30% of the scattering of those that carry the heat.", "Half of the heat is carried by phonons below 22 cm⁻¹, and nine tenths below 76, in a spectrum that reaches 126 and whose widest gap runs from 48 to 57. Half is carried by free paths of over 5.7 nm, in modes that hold 2.5% of the heat capacity. Half is carried by phonons that are faster than 1.1 km/s, and half by those that live longer than 5.0 ps. These medians follow whichever modes still carry the heat, so more scattering can raise them.", "By frequency, in steps of 10 cm⁻¹ from zero, the shares of the heat are 22, 24, 22, 15, 4, 0, 2, 2, 3 and 3%, with 4% above 100. By branch, counted from the lowest at each wavevector, the first 6 carry 22, 32, 32, 0, 3 and 0%, and the other 3 together 10%.", "These are the 8 modes with the largest shares of the heat on this mesh of 5,733 wavevectors, each with its number of equivalent wavevectors, its frequency, speed and lifetime, and their joint share: branch 3 at q = (1/21, 0, 0), ×6, 8 cm⁻¹, 2.1 km/s, 36 ps, 3.2%; branch 2 at q = (1/21, 0, 0), ×6, 5 cm⁻¹, 1.3 km/s, 64 ps, 2.2%; branch 2 at q = (0, 1/21, 1/13), ×6, 5 cm⁻¹, 1.1 km/s, 78 ps, 1.6%; branch 1 at q = (1/21, 0, 1/13), ×6, 6 cm⁻¹, 1.1 km/s, 58 ps, 1.3%; branch 3 at q = (0, 0, 1/13), ×2, 7 cm⁻¹, 1.8 km/s, 58 ps, 1.2%; branch 2 at q = (1/21, 1/21, 1/13), ×12, 9 cm⁻¹, 1.4 km/s, 21 ps, 1.2%; branch 3 at q = (1/21, 0, 1/13), ×6, 10 cm⁻¹, 1.8 km/s, 22 ps, 1.1%; branch 1 at q = (0, 1/21, 1/13), ×6, 4 cm⁻¹, 0.81 km/s, 98 ps, 1.1%. The modes nearest Γ also stand for the longer waves that the mesh misses, so their shares, and those of the lowest frequencies, depend on the mesh. The four-phonon rates are sampled at random, so the lifetime and share of a mode that is scattered mostly that way can be far off.", "It would be 43% higher without four-phonon scattering, the same with one isotope of each element, and 3% lower by relaxation times, which treat every collision as resisting the flow. Tunnelling between modes gives 18% of it, or 0.07 W/(m K), which is left out of the shares of the heat above. Our own correction for the longest sound waves, which phono3py's mesh samples poorly, gives 5% of the conductivity. In grains of 100 nm, whose walls scatter every phonon, it is 0.36 W/(m K), or 90% as much. That includes 0.07 W/(m K) of tunnelling, which was calculated again with the walls' scattering added to the modes' widths. Of the heat in those grains, tunnelling aside, half is carried below 24 cm⁻¹ and nine tenths below 83, and the lowest three branches carry 85%. Tunnelling isn't calculated again for the mean values without four-phonon scattering and with one isotope of each element, but is held at 0.07 W/(m K).", "By the fitted force constants, the lowest optical mode at Γ is 59 cm⁻¹, moving the atoms mostly perpendicular to c, with 55% of its kinetic energy on Pb and 45% on I; and the lowest mode of the waves that double the cell, at A, is 15 cm⁻¹, moving the atoms mostly perpendicular to c, with 54% of its kinetic energy on Pb and 46% on I. Under 40 cm⁻¹ the fit can be off by tens of cm⁻¹, and can hide a weak instability. A mode can be low because its atoms are heavy, so these shares needn't show which atom is held most loosely.", "At 600 K its phonons are strongly damped. Heat then also shifts their frequencies, which is left out, and can change the value by a third or more.", "A separate calculation of its harmonic spectrum, by frozen waves, found no imaginary mode at its own wavevectors."]}, "run_times": {"this_property": ["Drawing of randomly displaced supercells: 1 s on 4 vCPUs (Intel Xeon).", "r²SCAN+rVV10 single point, 82 runs: from 9 s (18 atoms, 4 k-points) to 28 s (30 atoms, 4 k-points) on 4 vCPUs (AMD EPYC), summing to 24 min.", "r²SCAN+rVV10 single point, 18 runs: from 5 s (24 atoms, 2×2×2 k-mesh) to 15 s (27 atoms, 2×2×2 k-mesh) on 16 vCPUs (AMD EPYC), summing to 3.2 min.", "r²SCAN DFPT permittivity and Born charges with their ground state (3 atoms, 144 k-points, further k-points of its own for the field's response): 25 s on 4 vCPUs (AMD EPYC).", "phono3py and FourPhonon, phonon Boltzmann transport with three-phonon scattering and randomly sampled four-phonon processes, after a fit of force constants to given forces (3 atoms, 5,733 three-phonon q-points): 5.9 min on 16 vCPUs (AMD EPYC).", "Together these used 4.1 vCPU-hours."]}}